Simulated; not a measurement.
{"formula": "Au2TiIn", "space_group": "Fm-3m", "property": "phonon spectrum", "method": {"name": "harmonic phonons by finite displacements in r²SCAN", "program": "Our DFT code for the forces and phonopy 4.13 for the interpolation, with our own scripts for the force constants and sums", "known_error": "In our tests of r²SCAN, 11 of 136 crystals with a measured structure had an imaginary mode, and in 7 crystals whose lowest mode was at 20i to 73i cm⁻¹, VASP's lay within 9 cm⁻¹ of it."}, "notes": ["The force constants are from frozen waves at 9 distinct wavevectors, on a superlattice that is at least 13 Å across. The softest waves were calculated again with more k-points.", "Its magnetic state has less symmetry than its space group, as has any distortion that comes with it, which can split modes, and where it makes two kinds of one named point, the softer is listed.", "The electrons are smeared by 0.15 eV, which weakens any anomaly that comes from the Fermi surface.", "The zone's boundary is listed only where a wave doubles the cell.", "The k-points can move a metal's low modes far: in our tests a denser mesh raised one by half in one metal, and made a large imaginary one real in another.", "The spectrum is that of this magnetic state, and weak moments that the real metal lacks could hide an instability.", "The dispersion's lines are in the reciprocal axes of the conventional cell, and run from Γ up to the wave that doubles the primitive cell. A point with * is interpolated, which is least sure for the lowest branches, and can make a real mode imaginary. The moments make some equivalent directions unlike. Each line is only one of those, and its indices don't say which.", "A negative frequency is an imaginary one.", "The values leave out spin–orbit coupling."], "caution": "Some of these results are doubtful; see the notes after them.", "structure": {"cell": {"a": 6.613}, "sites": [["Au", "8c", 0.25, 0.25, 0.25], ["Ti", "4a", 0, 0, 0], ["In", "4b", 0.5, 0.5, 0.5]], "relaxed_in": "r²SCAN", "starting_structure": "a measured one from the Crystallography Open Database"}, "values": {"has_imaginary_modes": true, "most_imaginary_frequency_cm-1": -15, "most_imaginary_at": "X", "highest_frequency_cm-1": 206, "optical_frequencies_at_gamma_cm-1": [80, 80, 82, 124, 124, 130, 146, 149, 149], "frequencies_at_zone_boundary_cm-1": {"X": [-15, 6, 49, 63, 65, 81, 112, 131, 136, 188, 204, 206], "L": [36, 40, 48, 59, 62, 63, 140, 141, 142, 174, 174, 181]}, "dispersion_cm-1": {"(ζ, 0, 0)": {"ζ = 0": [0, 0, 0, 80, 80, 82, 124, 124, 130, 146, 148, 148], "ζ = 1/4*": [24, 27, 41, 70, 73, 78, 126, 131, 132, 148, 160, 162], "ζ = 1/2*": [36, 40, 56, 60, 67, 70, 129, 129, 134, 162, 184, 186], "ζ = 3/4*": [19, 25, 57, 61, 61, 78, 118, 131, 136, 181, 199, 201], "ζ = 1": [-15, 6, 49, 63, 65, 81, 112, 131, 136, 188, 204, 206]}, "(ζ, ζ, 0)": {"ζ = 0": [0, 0, 0, 80, 80, 82, 124, 124, 130, 146, 148, 148], "ζ = 1/4*": [23, 32, 54, 62, 68, 79, 131, 132, 134, 155, 164, 170], "ζ = 1/2": [23, 34, 41, 56, 72, 74, 130, 137, 142, 170, 180, 192], "ζ = 3/4*": [13, 38, 50, 55, 68, 71, 118, 133, 139, 192, 192, 196], "ζ = 1": [-7, -7, 52, 64, 64, 88, 113, 131, 131, 189, 204, 204]}, "(ζ, ζ, ζ)": {"ζ = 0": [0, 0, 0, 80, 80, 82, 124, 124, 130, 146, 148, 148], "ζ = 1/8*": [16, 19, 40, 70, 77, 78, 127, 128, 132, 152, 154, 158], "ζ = 1/4*": [29, 31, 48, 67, 71, 71, 132, 134, 137, 163, 165, 173], "ζ = 3/8*": [35, 38, 41, 65, 65, 69, 137, 139, 140, 171, 172, 180], "ζ = 1/2": [36, 40, 48, 59, 62, 63, 140, 141, 142, 174, 174, 181]}}, "density_of_states": {"bin_width_cm-1": 20, "percent_of_modes": [2, 15, 14, 19, 0, 2, 19, 6, 7, 16, 1], "percent_imaginary": 0.1}, "mean_frequency_cm-1": null, "zero_point_energy_meV_per_atom": null, "vibrational_entropy_J_per_K_mol_atoms": null, "isochoric_heat_capacity_J_per_K_mol_atoms": null}, "ground_state": {"method": "r²SCAN", "program": "our DFT code", "energy_above_hull_meV_per_atom": 79, "magnetic_order": "antiferromagnetic"}, "repeats": [{"of": "harmonic phonons", "report": ["Where the record gives no value, any figure that this repeat has for it isn't a value either.", "Harmonic phonons in VASP with r²SCAN: not settled, since its runs at X didn't finish.", "At each wavevector that has a result, the lowest mode in VASP, with our DFT code's in brackets, is 80 (80) cm⁻¹ at Γ. With the corrections from those waves alone, the following confirms nothing. With every imaginary mode taken as a real one of the same size, the sums over the zone give a mean frequency of 104 cm⁻¹, a zero-point energy of 19.4 meV per atom, and at 298 K an entropy of 47.4 and a heat capacity of 24.3 J/(K·mol of atoms). The lowest gap in the spectrum runs from 88 to 112 cm⁻¹."], "run_times": {"this_calculation": ["Our DFT code, r²SCAN single point, 9 runs (spin-polarised): from 75 s (8 atoms, 1,200 k-points) to 5.0 min (16 atoms, 600 k-points) on 16 vCPUs (AMD EPYC), summing to 23 min.", "phonopy, phonon spectrum and thermal properties from given force constants (4 atoms): 2 s on 4 vCPUs (AMD EPYC)."]}}], "notes_on_the_results": {"notes": ["Those differ slightly, which adds to the error of any difference between the runs, and can by itself fail a check.", "There are imaginary modes at 2 of the 9 wavevectors that were calculated. The lowest calculated mode is 15i cm⁻¹ at X. It has 76% of its kinetic energy on Au and 22% on In, and moves the atoms mostly across the wavevector. So in r²SCAN the crystal would distort at 0 K, but that functional can invent such a mode in a magnetic metal. In our test it gave a stable ferromagnet (hcp Co) a mode of about 250i cm⁻¹ in two codes, where PBEsol has a real one at 266 cm⁻¹.", "The sums over the modes don't count as values, since they need every mode to be real. With every imaginary mode taken as a real one of the same size, the sums over the zone give a mean frequency of 104 cm⁻¹, a zero-point energy of 19.4 meV per atom, and at 298 K an entropy of 47.3 and a heat capacity of 24.3 J/(K·mol of atoms). The lowest gap in the spectrum runs from 88 to 112 cm⁻¹.", "The forces are those of its calculated antiferromagnetic order at 0 K.", "The remaining notes are on the crystal's structure and ground state.", "Only some starts reach its moments, and DFT often gives such a metal moments that the real one lacks, so this one's may not be real.", "In its magnetic order, a distortion strains the crystal by up to 1.6%, which is averaged out in the structure that is given."]}, "run_times": {"this_property": ["Our DFT code, r²SCAN single point, 23 runs (spin-polarised): from 21 s (8 atoms, 1,200 k-points) to 11 min (16 atoms, 600 k-points) on 16 vCPUs (AMD EPYC), summing to 83 min.", "Our DFT code, r²SCAN single point, 11 runs (spin-polarised): from 4.0 min (32 atoms, 300 k-points) to 6.8 min (16 atoms, 1,600 k-points) on 32 vCPUs (AMD EPYC), summing to 55 min.", "Our DFT code, r²SCAN single point, 2 runs (8 atoms, 3,200 k-points, spin-polarised): 10 to 12 min each on 16 vCPUs (AMD EPYC).", "phonopy, phonon spectrum and thermal properties from given force constants (4 atoms): 2 s on 4 vCPUs (Intel Xeon).", "phonopy, phonon density of states from given force constants (4 atoms): 2 s on 4 vCPUs (Intel Xeon).", "phonopy, phonon dispersion from given force constants (4 atoms): 1 s on 4 vCPUs (Intel Xeon).", "Together these used 58 vCPU-hours."]}}